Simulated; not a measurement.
{"formula": "Sc2CoSn2", "space_group": "I4_1/amd", "property": "magnetic moments under pressure", "method": {"name": "r²SCAN, from cells of slightly less and more volume with the shape and atoms relaxed, at 0 K", "program": "dft", "known_error": "In our tests of r²SCAN on three strongly magnetic metals, the net moment's fall with pressure was within 12% of the measured one in two of them, but three times too small in YFe₂, and in 29 crystals whose d ln m/d ln V was 1 or more, another meta-GGA found no magnetic order in half, and typically differed by a factor of two in the rest."}, "notes": ["The values leave out spin–orbit coupling.", "The remaining notes are on the crystal's structure and ground state.", "r²SCAN puts the magnetic metals Cr, Fe and Co too low in energy beside many of their compounds, so one that has been made can seem unstable, most of all where that element is among its competing phases.", "r²SCAN can give a metal moments that are too large, or that the real one lacks, and can choose the wrong order."], "caution": "The crystal's structure or ground state is in some doubt; see the notes after the results.", "values": {"log_moment_slope_with_log_volume": 1.75, "hydrostatic_bulk_modulus_GPa": 88.1}, "structure": {"origin_choice": 2, "cell": {"a": 4.393, "c": 20.979}, "sites": [["Sc", "8e", 0, 0.25, 0.0569], ["Co", "4a", 0, 0.75, 0.125], ["Sn", "8e", 0, 0.25, 0.196]], "relaxed_in": "r²SCAN", "starting_structure": "a calculated one from the Alexandria database"}, "ground_state": {"method": "r²SCAN", "program": "dft", "energy_above_hull_meV_per_atom": 69, "magnetic_order": "ferromagnetic"}, "notes_on_the_results": {"notes": ["With 2% less and more volume (steps of 0.02 in ln V), and the shape and atoms relaxed, in the same magnetic order, the pressure changes by +1.84 and −1.68 GPa, which is a bulk modulus of 88.1 GPa. Each 1% of volume changes a by 0.30% and c by 0.41%.", "The integral of the spin density's size, which is 0.30 μB per atom, changes by −3.41% when squeezed and by +3.60% when stretched, so d ln m/d ln V is 1.75. The net moment changes by −0.003 and +0.002 μB per formula unit.", "The remaining notes are on the crystal's structure and ground state.", "Another structure of this formula, one built by analogy with a form of Sc₂CoSi₂, in space group C2/m, lies 10 meV per atom below the crystal."]}, "run_times": {"this_property": ["r²SCAN relaxation in a fixed cell, 5 runs (10 atoms, 512 k-points, spin-polarised): from 15 s (1 step) to 38 s (2 steps) on 16 vCPUs (Intel Xeon), summing to 1.9 min."]}}